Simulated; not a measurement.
{"formula": "Ba2PdPtZn6", "space_group": "Fm-3m", "property": "optical response and colour of a metal", "method": {"name": "r²SCAN", "program": "dft", "known_error": "In our tests on 21 metals, its reflectance near 633 nm missed the measured one by 4 percentage points in the median, but by 19 to 28 in copper, TiN and AuAl₂, and in an earlier test by 38 in VN."}, "notes": ["The spectrum is that of independent particles, without local fields or spin–orbit coupling. The free electrons' damping isn't calculated, but taken as 0.1 eV. The transitions between bands are smeared by 0.1 eV, and their lifetimes, which would smooth peaks and dips, are left out.", "A reflectance is a flat surface's at normal incidence, and the colour is that of its mirror reflection in daylight. They and ε are means over polarisations. The film is free-standing and has that mean ε, and the sunlight is AM1.5G. The sphere is far smaller than the wavelength, and a value for a range is a mean over photon energy.", "The lowest plasmon is taken as the first energy at which ε₁ rises through zero with an ε₂ under 2, or under 5 if that zero is sharp. The strongest peak of energy loss can lie far higher."], "values": {"unscreened_plasma_energy_of_free_electrons_eV": 2.88, "lowest_plasmon_eV": 1.18, "interband_onset_eV": null, "width_of_clear_window_above_plasmon_eV": 0.0, "reflectance_percent": {"450 nm": 53, "550 nm": 44, "633 nm": 41, "650 nm": 41}, "permittivity_at_633_nm": {"ε1": 8.9, "ε2": 13}, "interband_ε2": {"0.5 eV": 11, "0.75 eV": 30, "1 eV": 7.2, "1.25 eV": 3.4, "1.5 eV": 6.4, "2 eV": 13, "3 eV": 13, "5 eV": 5.9}, "colour_CIELAB": {"L*": 72, "a*": 0, "b*": -9, "C*": 9}, "sunlight_absorbed_by_an_opaque_piece_percent": 55, "daylight_through_a_10_nm_film_percent": 28, "absorption_of_a_small_sphere_in_water_um2_per_um3": {"400 to 700 nm": 13, "700 to 1350 nm": 8.9}, "mean_interband_ε2_from_800_to_2500_nm": 12}, "structure": {"cell": {"a": 9.778}, "sites": [["Ba", "8c", 0.25, 0.25, 0.25], ["Pd", "4a", 0, 0, 0], ["Pt", "4b", 0.5, 0.5, 0.5], ["Zn", "24e", 0.2493, 0, 0]], "relaxed_in": "r²SCAN", "starting_structure": "a calculated one from the Alexandria database"}, "ground_state": {"method": "r²SCAN", "program": "dft", "energy_above_hull_meV_per_atom": 51, "magnetic_order": "none"}, "notes_on_the_results": {"notes": ["With the transitions between bands, the lowest plasmon lies at 1.18 eV, where the mean ε₁ rises through zero and ε₂, with the free electrons' part, is 4.1. With such a loss a zero counts only if its width is under a fifth of its energy, and this one's width is 0.19 eV, which depends on the assumed damping.", "Up to 8 eV, the mean ε₂ of the transitions between bands has local peaks of 31 at 0.7 eV, 21 at 2.6 eV and 8.0 at 4.6 eV. It is already over 1 at 0.3 eV, the lowest energy that is looked at, so no onset is given. It is over 1 at the plasmon, so no clear window, in which it would stay under 1, opens there.", "Between 0.5 and 5 eV, a small sphere of it in water absorbs with its most prominent peak at 1.12 eV, where its cross-section for each volume is 24 μm² per μm³ and ε is −2.8 + 4.8i. By 5 eV that cross-section has risen further, to 90. The sphere's plasmon needs ε₁ near −3.5 and a small ε₂."]}, "run_times": {"this_property": ["r²SCAN single point with independent-particle optics (10 atoms, 7×7×7 k-mesh, 151 bands, k·p interpolation between the k-points): 68 s on 4 vCPUs (AMD EPYC)."]}}